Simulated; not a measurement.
{"formula": "La3Mg3Pt2Au", "space_group": "P-62m", "property": "orbital make-up of the electronic states", "method": {"name": "r²SCAN, with Löwdin's projections of the states", "program": "our DFT code", "known_error": "In our tests on 61 crystals, our DFT code and VASP agreed within 0.05 eV on a centre and 1 point on a share nine times in ten, but another choice of orbitals often changes a share by 10 to 60% of itself, and typically moves a centre by 0.1 eV, or by 0.3 for an early metal's d and 0.7 for a metal's p."}, "notes": ["Our DFT code projects the states on free atoms' orbitals, made orthogonal by Löwdin's method, and our own script averages over energy, so counts and shares are approximate.", "A shell's centre is the mean energy of the middle 80% of its filled states, over all its element's atoms, and its marks are the means around their 10% and 90% points. Its count includes its share of the bonds, so a formally empty shell has one too.", "Energies are from the Fermi level, and states are counted down to −12 eV, or −17 for La 5d. A shell may have gaps between its marks, so its centre is a mean and needn't be a level. Weight in a distant band can pull a mark far out, and the centre too.", "Densities of states are of both spins, and are converged to about 5%, except beside narrow peaks and in dips. Those at the Fermi level are averaged over about 0.1 eV, so beside a steep edge they take in its tail.", "The rest of the states lies in shells that aren't named, such as most elements' outer s, or in no orbital, as between the atoms. Most metals' empty p shells aren't projected on, so their neighbours' counts and shares take in part of that weight.", "The d shell of La is wide enough to take in part of the neighbours' states, so its weight in the filled states and at the Fermi level can be too high.", "The f shell of La is empty in the free atom, so its count is mixed in from other states, and its weight in the filled states and at the Fermi level depends much on the projection.", "These states are calculated without spin–orbit coupling, which would split Au 5d and Pt 5d."], "structure": {"cell": {"a": 7.726, "c": 4.18}, "sites": [["La", "3f", 0.4213, 0, 0], ["Mg", "3g", 0.7611, 0, 0.5], ["Pt", "2d", "1/3", "2/3", 0.5], ["Au", "1a", 0, 0, 0]], "relaxed_in": "r²SCAN", "starting_structure": "a calculated one from the Open Quantum Materials Database"}, "values": {"filled_shells": {"La 5d": {"electrons_per_atom": 2.4, "centre_eV": -2.22, "lower_mark_eV": -4.6, "upper_mark_eV": -0.2}, "La 4f": {"electrons_per_atom": 0.2, "centre_eV": -1.96, "lower_mark_eV": -4.0, "upper_mark_eV": -0.1}, "Pt 5d": {"electrons_per_atom": 9.0, "centre_eV": -3.4, "lower_mark_eV": -3.9, "upper_mark_eV": -2.8}, "Au 5d": {"electrons_per_atom": 9.7, "centre_eV": -5.15, "lower_mark_eV": -5.5, "upper_mark_eV": -4.7}}, "states_at_the_fermi_level_per_eV_per_atom": 0.74, "mean_states_per_eV_per_atom_in_ranges_from_the_fermi_level": {"−1.5 to 0 eV": 0.48, "−0.3 to 0 eV": 0.77, "0 to 0.3 eV": 0.71, "0 to 1.5 eV": 0.71}, "shares_at_the_fermi_level_percent": {"La 5d": 52, "La 4f": 6, "Pt 5d": 4, "Au 5d": 1, "the rest": 36}, "states_at_the_fermi_level_per_eV_per_atom_of_its_element": {"La 5d": 1.15, "La 4f": 0.14, "Pt 5d": 0.15, "Au 5d": 0.058}}, "ground_state": {"method": "r²SCAN", "program": "our DFT code", "energy_above_hull_meV_per_atom": 0, "magnetic_order": "none"}, "notes_on_the_results": {"notes": ["Within 1.5 eV of the Fermi level the density of states, per eV and atom and averaged over about 0.1 eV, is highest (1.36) at the upper end of that range. Within 1.5 eV of the Fermi level it is lowest (0.26) at −1.00 eV."]}, "run_times": {"this_property": ["Our DFT code, r²SCAN single point with density of states (9 atoms, 324 k-points, 1,600-point k-mesh for the density of states): 27 s on 16 vCPUs (AMD EPYC)."]}}